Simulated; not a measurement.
{"formula": "Cs2PaUSe6", "space_group": "Fm-3m", "property": "electric field gradients and quadrupole couplings", "method": {"name": "r²SCAN+rVV10", "program": "dft", "known_error": "In our tests on 74 crystals, none a known magnet or with a U, 83 quadrupole couplings lay typically 10% from the measured ones, but small ones can be far off, and in four salts with nearly degenerate d orbitals Fe's Mössbauer splittings were mostly 1.6 to 3 times too large."}, "notes": ["The gradients are for atoms at rest. Vzz is the tensor's principal value of largest size.", "Spin–orbit coupling is left out, which can move the gradients at and beside Pa and U. In our tests it moved some heavy elements' by next to nothing, and Bi's in Bi₂Se₃ by over half.", "The gradients are those of the magnetic state, whose order, uneven filling of the orbitals or slight distortion can give a site a gradient or an asymmetry that the structure's symmetry forbids. Where it makes a site's atoms differ, the largest is given.", "The remaining notes are on the crystal's structure and ground state.", "Few compounds of Pa have been made, so a missing competing phase is likelier than usual.", "A partly filled 5f shell has several states in r²SCAN, and a calculation can end in one that is up to 0.1 eV per atom above the lowest, with another gap and another ranking of the magnetic orders.", "The ground state's moments on uranium are the spins alone, without the orbital moments that spin–orbit coupling brings. The real moments on uranium, and their order, may be quite different, or they may vanish.", "r²SCAN puts the filled 5f levels of uranium too high and the empty ones too low, so the real gap may be much wider than r²SCAN's.", "With spin–orbit coupling a gap in r²SCAN+rVV10 is usually too narrow, so it needn't be nearer the real one than the gap without.", "r²SCAN+rVV10 can choose the wrong magnetic order, or give one to a crystal that really has none."], "caution": "The crystal's structure or ground state is in some doubt; see the notes after the results.", "structure": {"cell": {"a": 10.948}, "sites": [["Cs", "8c", 0.25, 0.25, 0.25], ["Pa", "4a", 0, 0, 0], ["U", "4b", 0.5, 0.5, 0.5], ["Se", "24e", 0.2508, 0, 0]], "relaxed_in": "r²SCAN+rVV10", "starting_structure": "a calculated one from the Alexandria database"}, "values": {"sites": {"Cs": {"Vzz_1e21_V_per_m2": 0.0}, "Pa": {"Vzz_1e21_V_per_m2": null}, "U": {"Vzz_1e21_V_per_m2": null}, "Se": {"Vzz_1e21_V_per_m2": -0.6, "asymmetry": 0.01, "Vzz_axis": "along ⟨100⟩ (along its bonds to Pa and U)"}}}, "ground_state": {"method": "r²SCAN+rVV10", "program": "dft", "energy_above_hull_meV_per_atom": 1, "magnetic_order": "antiferromagnetic"}, "notes_on_the_results": {"notes": ["In 10²¹ V/m², Vzz comes out as +0.12 (asymmetry 0.00) at Pa and +0.01 (asymmetry 0.00) at U. That isn't given as a value, since the f shell may be partly filled, and this calculation can't be relied on for which of its orbitals are filled.", "Among the atoms of Se, Vzz lies along 3 different directions.", "By Löwdin's projections, Se's p orbital along the axis of Vzz holds 1.40 electrons, and the two across it 1.50 each on average. These counts move charge from anions to cations, so they compare only between sites with like neighbours, and to about 0.03 electron. In our tests an imbalance of under 0.2 electron followed the gradient poorly.", "The remaining notes are on the crystal's structure and ground state.", "The ground state's band edges weren't searched for again with spin–orbit coupling, so its gap with that may be too wide."]}, "run_times": {"this_property": ["r²SCAN+rVV10 single point with electric field gradients (20 atoms, 64 k-points, spin-polarised): 84 s on 16 vCPUs (Intel Xeon).", "r²SCAN+rVV10 single point (20 atoms, 64 k-points, spin-polarised): 57 s on 16 vCPUs (AMD EPYC).", "Together these used 38 vCPU-minutes."]}}